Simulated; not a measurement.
{"formula": "CoPtSbO6", "space_group": "P4_2nm", "property": "a calculation that gave no result", "of": {"calculation": "magnetocrystalline anisotropy", "settings": {"functional": "r2SCAN", "self-consistent": false}}, "method": {"name": "magnetocrystalline anisotropy, for the crystal as relaxed in r²SCAN+U (U = 2.3 eV on Co)", "program": "dft"}, "notes": ["The remaining notes are on the crystal's structure and ground state.", "In our tests on oxides, the gap in r²SCAN with a U missed measured ones by 0.5 eV on average, and was about as often too wide as too narrow.", "r²SCAN+U can choose the wrong magnetic order, or give one to a crystal that really has none."], "structure": {"cell": {"a": 4.573, "c": 9.337}, "sites": [["Co", "2a", 0, 0, 0], ["Pt", "2a", 0, 0, 0.335], ["Sb", "2a", 0, 0, 0.6698], ["O", "4c", 0.1917, 0.1917, 0.1668], ["O", "4c", 0.1927, 0.1927, 0.8354], ["O", "4c", 0.1945, 0.1945, 0.503]], "relaxed_in": "r²SCAN+U (U = 2.3 eV on Co)", "starting_structure": "a guess, made by putting other elements into another crystal's structure, and relaxing or resizing it with learned potentials"}, "ground_state": {"method": "r²SCAN+U", "program": "dft", "energy_above_hull_meV_per_atom": 12, "magnetic_order": "antiferromagnetic", "kind_of_order_is_decided_in_this_method": false}, "notes_on_the_results": {"notes": ["The anisotropy is not settled, since the spins' response to spin–orbit coupling comes out unstable. An unstable response may be the method's fault, or the calculated collinear order may be no minimum."]}, "run_times": {"this_calculation": ["r²SCAN single point with force-theorem magnetic anisotropy, stopped by an error, 3 runs (36 atoms, 54 k-points, spin-polarised): 2.6 to 4.0 min each on 16 vCPUs (AMD EPYC), summing to 10 min."]}}